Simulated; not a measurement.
{"formula": "Na14Mn2O9", "space_group": "P-3", "property": "effective masses", "method": {"name": "r²SCAN+U without spin–orbit coupling or phonons, as the bare bands' conductivity masses, averaged over each edge's carriers at 300 K", "program": "The DFT code and BoltzTraP2 26.3.1"}, "notes": ["A carrier's mass is the harmonic mean over directions.", "The distance to the next band is the least at one k-point, among the states within 0.1 eV of the edge.", "A density-of-states mass is that of one band with both spins which would hold as many carriers.", "The moments are held in their order, which a real crystal may have lost at 300 K. Another order, even of nearly the same energy, can halve or double a heavy mass.", "These masses can depend strongly on the U, and with the same U two codes differed by a quarter in one of our tests. Real carriers in such a crystal may hop as small polarons, which are left out.", "Coordinates of k are in the reciprocal axes of the conventional cell.", "The remaining notes are on the crystal's structure and ground state.", "In our tests on oxides of divalent Mn or Ni, the gap in r²SCAN with a U was mostly too narrow, by up to 1.8 eV.", "r²SCAN+U can choose the wrong magnetic order, or give one to a crystal that really has none."], "caution": "Some of these results are doubtful; see the notes after them.", "values": {"electron_mass_mₑ": 0.34, "electron_density_of_states_mass_mₑ": 0.21, "effective_density_of_conduction_states_at_300_K_per_cm3": 2.4e+18, "conduction_bottom_at": "Γ", "distance_to_the_next_conduction_band_of_its_spin_eV": 1.99, "distance_to_the_conduction_bottom_of_the_other_spin_eV": 0.25, "hole_mass_mₑ": 39, "hole_masses_by_direction_mₑ": {"in the ab plane": 44, "along c": 31}, "hole_density_of_states_mass_mₑ": 22, "effective_density_of_valence_states_at_300_K_per_cm3": 2.5e+21, "valence_top_at": "near k = (0.21, −0.08, 0.08)", "distance_to_the_next_valence_band_of_its_spin_eV": 0.0, "distance_to_the_valence_top_of_the_other_spin_eV": 1.21}, "structure": {"cell": {"a": 6.625, "c": 9.287}, "sites": [["Na", "2c", 0, 0, 0.2522], ["Na", "6g", 0.0398, 0.36, 0.0912], ["Na", "6g", 0.0663, 0.6901, 0.4088], ["Mn", "2d", "1/3", "2/3", 0.7379], ["O", "1a", 0, 0, 0], ["O", "2d", "1/3", "2/3", 0.9615], ["O", "6g", 0.0525, 0.6953, 0.6625]], "relaxed_in": "r²SCAN+U (U = 1.7 eV on Mn)", "starting_structure": "a measured one from the Crystallography Open Database"}, "ground_state": {"method": "r²SCAN+U", "program": "dft", "energy_above_hull_meV_per_atom": 0, "magnetic_order": "ferromagnetic"}, "notes_on_the_results": {"notes": ["The valence band comes within 0.02 eV of its top at Γ too.", "The gap of these bands, 1.15 eV, is well under HSE06's, 1.97, so their edges may be other states than the real ones, or have other shapes."], "on_the_method": {"known_error": "We have no test on magnets or on bands as narrow as its holes', whose masses depend strongly on the functional and the U, and whose real carriers often hop as small polarons."}}, "run_times": {"this_property": ["r²SCAN+U single point with band energies, 7 runs (25 atoms, 144 k-points, spin-polarised): from 15 s (bands at 1 k-point) to 61 s (bands at 320 k-points) on 16 vCPUs (AMD EPYC), summing to 3.8 min.", "BoltzTraP2, band interpolation and Boltzmann transport (25 atoms, 8 bands, 238 irreducible k-points): 11 s on 4 vCPUs (AMD EPYC).", "Together these used 61 vCPU-minutes."]}}